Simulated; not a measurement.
{"formula": "YbNi2Si2", "space_group": "I4/mmm", "property": "plasma frequency and Fermi velocity", "method": {"name": "r²SCAN", "program": "The DFT code and BoltzTraP2 26.3.1", "known_error": "In our tests on 28 metals, its plasma frequencies missed the measured ones by 13% in the median and were mostly too high, most of all in the magnets Fe and FeSn, at 1.7 and 2.6 times the measured."}, "notes": ["BoltzTraP2 interpolated the bands from 900 irreducible k-points. The sums over the Fermi surface are at 300 K, without spin–orbit coupling. The plasma frequency is Drude's, unscreened. All electrons are taken to have one mean free path λ, which isn't calculated. Correlations that make electrons heavier are left out.", "These are the figures of the magnetic order that is given, and can change much with that order.", "The remaining notes are on the crystal's structure and ground state.", "r²SCAN binds trivalent Yb too weakly, by about 0.6 eV for each Yb atom beyond its usual error, and divalent YbCl₂ by 0.4, in our tests against measurement. It also puts Yb's filled 4f levels too high, which narrows the gap of a compound of divalent Yb or closes it."], "caution": "The crystal's structure or ground state is in some doubt; see the notes after the results.", "structure": {"cell": {"a": 3.922, "c": 9.527}, "sites": [["Yb", "2a", 0, 0, 0], ["Ni", "4d", 0, 0.5, 0.25], ["Si", "4e", 0, 0, 0.3721]], "relaxed_in": "r²SCAN", "starting_structure": "a calculated one from the Materials Project"}, "values": {"plasma_frequency_eV": 3.93, "rms_fermi_velocity_1e5_m_per_s": 2.75, "resistivity_times_mean_free_path_1e-16_ohm_m2": 10.7, "lowest_plasma_frequency_eV": 3.62, "highest_plasma_frequency_eV": 4.08, "resistivity_times_mean_free_path_along_best_axis_1e-16_ohm_m2": 9.36, "resistivity_times_mean_free_path_along_worst_axis_1e-16_ohm_m2": 15.1}, "ground_state": {"method": "r²SCAN", "program": "dft", "energy_above_hull_meV_per_atom": 0, "magnetic_order": "antiferromagnetic", "kind_of_order_is_decided_in_this_method": false}, "notes_on_the_results": {"notes": ["The plasma frequency is 4.08 eV in the ab plane and 3.62 along c, with a root mean square of 3.93. On their own k-mesh, these sums have 1.14 states per eV and atom at the Fermi level.", "The resistivity times λ is 9.36 × 10⁻¹⁶ Ω m² in the ab plane and 15.1 along c, with a harmonic mean of 10.7.", "The remaining notes are on the crystal's structure and ground state.", "The magnetic order is undecided, since the lowest states are too close to rank with confidence. DFT often gives a metal weak moments that the real one lacks, so this one's may not be real.", "Spin–orbit coupling takes the ground state's density of states at the Fermi level from 1.10 to 1.44 per eV per atom. So large a change may come from a sharp peak, and is then unreliable.", "Spin–orbit coupling takes the ground state's largest spin moment from 0.32 to 0.16 μB."]}, "run_times": {"this_property": ["r²SCAN single point with band energies, 8 runs (10 atoms, 600 k-points, spin-polarised): from 28 s (bands at 60 k-points) to 65 s (bands at 320 k-points) on 16 vCPUs, summing to 6.4 min.", "BoltzTraP2, band interpolation and Boltzmann transport, 4 runs (10 atoms, 22 bands): from 8 s (60 irreducible k-points) to 14 s (900 irreducible k-points) on 4 vCPUs (AMD EPYC), summing to 40 s.", "Together these used 1.7 vCPU-hours."]}}